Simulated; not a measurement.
{"formula": "YNiIrGe2", "space_group": "I-4m2", "property": "Bader charges", "method": {"name": "r²SCAN, with Bader's analysis of the density", "program": "our DFT code", "known_error": "In our tests on over 100 crystals, our DFT code's and VASP's mean charges of an element differed by 0.01 e in the median, and by about 0.3 e at most, in perchlorates, where our DFT code's match a calculation with all the electrons."}, "notes": ["A Bader charge is not an oxidation state: in a salt it's usually smaller, and in an alloy it also counts how the atoms share the space.", "Our own script averages the atoms' charges, and gives any maximum of the density on a bond between two like atoms of a non-metal or metalloid to those atoms.", "Electrons between the atoms, as in an electride, count as an atom's unless the density has a maximum there.", "The values leave out spin–orbit coupling.", "The remaining notes are on the crystal's structure and ground state.", "r²SCAN can give a metal moments that are too large, or that the real one lacks, and can choose the wrong order."], "caution": "The crystal's structure or ground state is in some doubt; see the notes after the results.", "structure": {"cell": {"a": 4.055, "c": 10.256}, "sites": [["Y", "2a", 0, 0, 0], ["Ni", "2c", 0, 0.5, 0.25], ["Ir", "2d", 0, 0.5, 0.75], ["Ge", "4e", 0, 0, 0.3781]], "relaxed_in": "r²SCAN", "starting_structure": "a calculated one from the Alexandria database"}, "values": {"mean_charges_e": {"Y": 1.75, "Ni": -0.11, "Ir": -1.15, "Ge": -0.24}, "mean_basin_volumes_Å3": {"Y": 15.2, "Ni": 13.3, "Ir": 21.6, "Ge": 17.0}}, "ground_state": {"method": "r²SCAN", "program": "our DFT code", "energy_above_hull_meV_per_atom": 79, "magnetic_order": "antiferromagnetic"}, "notes_on_the_results": {"notes": ["The remaining notes are on the crystal's structure and ground state.", "The crystal lies 79 meV per atom above another structure of this formula, one built by analogy with a form of CeNiIrGe₂, in space group P4/nmm."]}, "run_times": {"this_property": ["Our DFT code, r²SCAN single point with Bader charges (10 atoms, 576 k-points, spin-polarised): 69 s on 16 vCPUs (Intel Xeon)."]}}